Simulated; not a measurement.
{"formula": "CoGa2O4", "space_group": "Imma", "property": "relaxed structure and ground state", "method": {"name": "MS2", "program": "VASP 6.6.1", "in_general": "The crystal is relaxed with density functional theory in VASP, a plane-wave PAW code, using MS2, a meta-GGA functional, with spin. DFT starts from a learned potential's guess (PET-MAD or PET-OMat) where that lies near the starting structure, and from the starting structure too where the guess goes far. A few collinear magnetic orders are tried wherever a moment survives, and the relaxation keeps the starting symmetry unless such an order lowers it. All this is at 0 K, for perfectly ordered crystals, without zero-point energy, spin–orbit coupling, a Hubbard U or long-range dispersion forces. VASP gives the energies, forces and stresses, and our own optimiser moves the atoms and the cell, with the stress corrected for the finite cutoff. In our tests, runs on one structure settled in states up to 0.17 eV per atom apart, and volumes were up to 8% too small.", "caveats": ["The real crystal is a cubic spinel with somewhat over half its Co on octahedral sites, mixed with Ga, and the rest on tetrahedral ones. This is an ordered model with all of it on octahedral sites, in Imma, whose a and b axes lie at 45° to the cube's."]}, "structure": {"cell": {"a": 5.773, "b": 5.957, "c": 8.377}, "sites": [["Co", "4c", 0.25, 0.25, 0.25], ["Ga", "4a", 0, 0, 0], ["Ga", "4e", 0, 0.25, 0.6353], ["O", "8h", 0, 0.0053, 0.2346], ["O", "8i", 0.2353, 0.25, 0.9991]], "relaxed_in": "MS2", "starting_structure": "a calculated one from the Alexandria database", "before_relaxation": {"space_group": "Imma", "cell": {"a": 5.86, "b": 6.003, "c": 8.452}, "sites": [["Co", "4c", 0.25, 0.25, 0.25], ["Ga", "4a", 0, 0, 0], ["Ga", "4e", 0, 0.25, 0.6348], ["O", "8h", 0, 0.0065, 0.2361], ["O", "8i", 0.2352, 0.25, 0.9984]]}}, "values": {"volume_Å3_per_atom": 10.29, "density_g_per_cm3": 6.05, "formation_energy_eV_per_atom": -1.665, "band_gap_eV": 0.56, "least_direct_gap_eV": 0.6, "magnetic_order": "antiferromagnetic", "net_spin_moment_μB_per_formula_unit": 0.0, "largest_atomic_spin_moment_μB": 2.5}, "notes_on_the_results": {"notes": ["Relaxed CoGa₂O₄: space group Imma, 14 atoms in the primitive cell, 10.29 Å³ per atom, 6.05 g/cm³", "Neighbours: Co has 6 O (4 at 2.06 and 2 at 2.10 Å) [CoO₆ octahedron, angles 85 to 95°]. Ga1 has 6 O (2 at 1.97 and 4 at 2.02 Å) [GaO₆ octahedron, angles 85 to 95°]. Ga2 has 4 O (2 at 1.87 and 2 at 1.90 Å) [GaO₄ tetrahedron]. O1 has 2 Ga at 1.87 and 1.97 Å and 2 Co at 2.06 Å. O2 has 3 Ga (1 at 1.90 and 2 at 2.02 Å) and 1 Co at 2.10 Å. The shortest Co–Co distance is 2.89 Å, Co–Ga 2.95 Å and Ga–Ga 2.98 Å.", "Formation energy: −1.665 eV per atom, from ferromagnetic fcc Co (space group Fm-3m, not its usual form), α-Ga (space group Cmce) and O₂ molecules.", "Magnetism: antiferromagnetic, with no net moment. Spins are opposed in all of the Co–Co pairs at 2.89 Å. The moments within atomic spheres, whose radii are about 0.4 of each atom's shortest bond and so grow with it, are Co ±2.50, O2 ±0.03 μB.", "This is the lowest state found from 23 collinear starts. On one structure close to the final one, rougher runs with fewer k-points give the states these energies in meV per Co, by the share of Co–Co pairs that are opposed: this order (all at 2.89 Å and half at 5.14 Å), −450; all at 2.89 Å and none at 5.14 Å, −447; all at 2.89 Å and all at 5.14 Å, −445; none at 2.89 Å and half at 5.14 Å, −432; parallel, 0. With each relaxed and with the full k-points, this state lies 85 meV per Co below parallel spins. The list leaves out further states, from −1.3 up. In the list, the state at 0 is a metal.", "Band gap (MS2): 0.56 eV, indirect. The least direct gap is 0.60 eV. That is in the zone of the magnetic cell, which is twice as large as the crystal's primitive cell and folds its bands."]}, "run_times": {"this_calculation": ["The learned potential PET-OMat, first guess at the structure, which DFT may not use (14 atoms): 7 s on 4 vCPUs (AMD EPYC).", "VASP, MS2 single point, 11 runs (14 atoms, light settings): from 5.4 min (5×5×5 k-mesh) to 37 min (192 k-points, spin-polarised) on 4 vCPUs, summing to 2.9 h.", "VASP, MS2 single point, 21 runs (spin-polarised): from 5.9 min (14 atoms, 5×5×5 k-mesh, light settings) to 1.9 h (28 atoms, 64 k-points, light settings) on 16 vCPUs, summing to 8.6 h.", "VASP, MS2 single point, 3 runs (spin-polarised): from 61 min (28 atoms, 192 k-points) to 5.8 h (56 atoms, 80 k-points) on 32 vCPUs, summing to 8.9 h.", "The learned potential PET-OMat, finite-difference Hessian to precondition DFT's relaxation, 8 runs: from 8 s (14 atoms) to 17 s (56 atoms) on 4 vCPUs, summing to 88 s.", "VASP, MS2 relaxation, 3 runs (14 atoms, 5×5×5 k-mesh, spin-polarised): from 30 min (5 steps) to 35 min (6 steps) on 16 vCPUs (AMD EPYC), summing to 96 min.", "VASP, MS2 relaxation, 4 runs (28 atoms, spin-polarised): from 45 min (72 k-points, 3 steps) to 7.5 h (81 k-points, 17 steps) on 32 vCPUs, summing to 11 h.", "VASP, MS2 relaxation, unfinished, 2 runs (56 atoms, 48 k-points, spin-polarised): 10 h each on 32 vCPUs (Intel Xeon).", "VASP, MS2 single point with band energies (28 atoms, 72 k-points, bands at 164 k-points, spin-polarised): 44 min on 32 vCPUs (Intel Xeon).", "Together these used 1473 vCPU-hours."]}}